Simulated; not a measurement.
{"formula": "La2RhPd", "space_group": "Amm2", "property": "electric field gradients and quadrupole couplings", "method": {"name": "r²SCAN", "program": "our DFT code", "known_error": "In our tests on 74 crystals, 83 quadrupole couplings of various elements lay typically 10% from the measured ones, and within 25% four times in five, though small ones can be far off."}, "notes": ["The gradients are for atoms at rest. Vzz is the tensor's principal value of largest size. A coupling is the size of eQVzz/h, for the isotope's tabulated quadrupole moment Q (Stone, IAEA, INDC(NDS)-0833, 2021). A site's number counts its element's sites in the structure's order.", "The gradient at Pd is what is left of large parts that cancel. In our repeats of gradients over 0.3 × 10²¹ V/m² that passed our other checks, our DFT code's and VASP's sizes differed by over a quarter at 3 of 36 sites of Pd and 12 of 55 of Pt."], "caution": "Some of these results are doubtful; see the notes after them.", "values": {"sites": {"La1": {"Vzz_1e21_V_per_m2": 4.03, "asymmetry": 0.05, "Vzz_axis": "along c (towards a neighbouring Rh)", "isotope": "139La", "quadrupole_coupling_size_MHz": 20.1, "highest_NQR_line_MHz": 4.3}, "La2": {"Vzz_1e21_V_per_m2": -1.79, "asymmetry": 0.98, "isotope": "139La", "quadrupole_coupling_size_MHz": 8.91, "highest_NQR_line_MHz": 1.71}, "Rh": {"Vzz_1e21_V_per_m2": -2.18, "asymmetry": 0.69}, "Pd": {"Vzz_1e21_V_per_m2": 6.81, "asymmetry": 0.06, "isotope": "105Pd", "quadrupole_coupling_size_MHz": 109, "highest_NQR_line_MHz": 32.6}}}, "structure": {"cell": {"a": 4.426, "b": 3.999, "c": 11.087}, "sites": [["La", "2a", 0, 0, 0], ["La", "2b", 0.5, 0, 0.2752], ["Rh", "2a", 0, 0, 0.7401], ["Pd", "2b", 0.5, 0, 0.5571]], "relaxed_in": "r²SCAN", "starting_structure": "a calculated one from the Open Quantum Materials Database"}, "ground_state": {"method": "r²SCAN", "program": "our DFT code", "energy_above_hull_meV_per_atom": 15, "magnetic_order": "none"}, "notes_on_the_results": {"notes": ["At Rh and Pd, a coarser mesh of k-points may change the gradient by up to a quarter, or by 0.04 × 10²¹ V/m² where it is small.", "Where the asymmetry is near 1, Vzz's sign and axis say little.", "The remaining notes are on the crystal's structure and ground state.", "The crystal lies 15 meV per atom above another structure of this formula, one built by analogy with a form of Hf₂RhPd, in space group C2/m."]}, "run_times": {"this_property": ["Our DFT code, r²SCAN single point with electric field gradients, 2 runs (4 atoms): 39 s (10,200 k-points) and 69 s (4,200 k-points) on 16 vCPUs."]}}